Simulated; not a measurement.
{"formula": "AgHg2InTe4", "space_group": "I-42m", "property": "quasiparticle band gap", "method": {"name": "G₀W₀ from HSE06, without phonons or spin–orbit coupling", "program": "dft", "known_error": "In our tests on six crystals whose gaps in r²SCAN are too narrow to start from, G₀W₀ from HSE06 without spin–orbit coupling was 0.1 to 0.5 eV wider than the measured gap."}, "notes": ["Spin–orbit coupling on Hg, In and Te can narrow the gap by tenths of an eV or more where their p or d states form a band edge, above all a degenerate one.", "The DFT code gives the quasiparticle levels, and our own scripts extrapolate them in plane waves and k-points and interpolate them onto a denser mesh of k-points."], "values": {"band_gap_eV": 0.59, "gap_type": "direct", "valence_top_at": "Γ", "conduction_bottom_at": "Γ", "least_direct_gap_eV": 0.59, "numerical_error_eV": 0.07, "quasiparticle_weight_at_valence_top": 0.74, "quasiparticle_weight_at_conduction_bottom": 0.76, "gap_between_the_same_states_in_HSE06_eV": 0.48, "gap_between_the_same_states_with_bare_exchange_eV": 5.0, "band_gap_with_spin_orbit_eV": null}, "structure": {"cell": {"a": 6.5, "c": 12.903}, "sites": [["Ag", "2a", 0, 0, 0], ["Hg", "4d", 0, 0.5, 0.25], ["In", "2b", 0, 0, 0.5], ["Te", "8i", 0.2475, 0.2475, 0.1223]], "relaxed_in": "r²SCAN+rVV10", "starting_structure": "a calculated one, made by putting other elements into a structure from the Materials Project or the Crystallography Open Database and relaxing it with the learned potential PET-OMat"}, "ground_state": {"method": "r²SCAN+rVV10", "program": "dft", "energy_above_hull_meV_per_atom": 1, "band_gap_eV": 0.05, "band_gap_with_spin_orbit_eV": 0.0, "magnetic_order": "none"}, "notes_on_the_results": {"notes": ["On 75 k-points, with the screening and the empty bands cut off at 100 eV, G₀W₀'s gap is an unconverged 0.52 eV. Extrapolating the mesh, from 27 and 75 points, changes that by +0.05 eV. Extrapolating the basis, by runs with harder PAW files and cutoffs of up to 260 eV on a coarser mesh, and by a remainder that is fitted to higher cutoffs in small cells, changes it by +0.03 eV. The numerical error is about ±0.07 eV, mostly from the basis.", "Spin–orbit coupling leaves r²SCAN with little or no gap, so its effect isn't estimated.", "The gap with spin–orbit coupling isn't given. The coupling's effect is taken from r²SCAN's band edges, and without a hybrid the crystal has hardly any gap."]}, "run_times": {"this_property": ["G₀W₀@HSE06 quasiparticle energies with their ground state, 4 runs (8 atoms): from 24 s (4 k-points, 738 bands, 105 eV screening cutoff) to 1.9 min (4 k-points, 2,667 bands, 260 eV screening cutoff) on 16 vCPUs (AMD EPYC), summing to 3.7 min.", "G₀W₀@HSE06 quasiparticle energies with their ground state (8 atoms, 75 k-points, 687 bands, 100 eV screening cutoff): 47 s on 60 vCPUs (Intel Xeon).", "G₀W₀@HSE06 quasiparticle energies with their ground state (8 atoms, 4 k-points, 687 bands, 100 eV screening cutoff): 33 s on 4 vCPUs (AMD EPYC).", "r²SCAN+rVV10 single point with band energies (8 atoms, 200 k-points, bands at 10 k-points): 16 s on 4 vCPUs (AMD EPYC).", "r²SCAN single point, 2 runs (8 atoms): 7 s (32 k-points) and 47 s (392 k-points) on 4 vCPUs.", "r²SCAN single point with band energies (8 atoms, 200 k-points, bands at 90 k-points): 15 s on 16 vCPUs (AMD EPYC).", "r²SCAN single point with band energies, 2 runs (8 atoms, 200 k-points, bands at 3 k-points): 22 s each on 4 vCPUs (AMD EPYC).", "r²SCAN+SOC single point with band energies (8 atoms, 5×5×5 k-mesh, with a search for the band edges over many further k-points): 17 s on 16 vCPUs (AMD EPYC).", "r²SCAN single point with band energies (8 atoms, 200 k-points, bands at 1 k-point): 15 s on 4 vCPUs (AMD EPYC).", "Together these used 2.1 vCPU-hours."]}}